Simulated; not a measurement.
{"defect": "C in place of Si (an antisite)", "place": "2.3 Å into the 4H-SiC from interface 1, 4H-SiC(11-20) under SiO₂", "stack": "SiO₂ on 4H-SiC(11-20)", "series": ["C on the Si site of 4H-SiC in a stack of SiO₂ on 4H-SiC(11-20), by its depth at interface 1, 4H-SiC(11-20) under SiO₂"], "model": "The clean cell has 247 atoms and is 10.7 × 10.1 Å in the plane. It repeats 15 Å of 4H-SiC and 11 Å of amorphous SiO₂, with no vacuum. In the plane the 4H-SiC has r²SCAN's lattice constant (a = 3.078 Å). The film is one small, fully bonded network of about 2.2 g/cm³, which stands in for the glass. Interface 1 has seven Si–O, four C–Si and three C–O bonds to the film. Interface 2 has seven Si–O, five C–Si and two C–O bonds to the film. The cell is one of 48 networks that were annealed by switching bonds under a model of springs, with four H atoms on chosen sorts of site. The learned potential PET-MAD relaxed the lowest, and r²SCAN chose among eight for a low energy, a clean gap, a small field in the channel and a usual density. The cell was aged until 47 anneals and pushes with PET-MAD proposed nothing that r²SCAN put 0.01 eV lower. r²SCAN then relaxed its atoms and its period. A real interface has many local structures, and this is only one.", "method": "Plane-wave PAW DFT in our DFT code, with waves that fade out about a cutoff of 510 eV and end at 561, the one k-point (¼, ¼, ¼) and 0.01 eV of Gaussian smearing. The meta-GGA r²SCAN and the screened hybrid HSE06 each relaxed all the atoms, at a fixed lattice. The learned potential PET-MAD, which knows no charge, relaxed 54 starts near this site and proposed 14 forms. Rough neutral single points, and then the relaxed states' orbitals, suggested which charges could be stable with the Fermi level between about -0.2 and 3.4 eV on HSE06's scale below. No charge past ±4 was tried, nor past ±2 in a cell that differs from the clean one only by an O atom or an added H. r²SCAN relaxed the likeliest forms, and some that were built by rule, with the charge +2, +1, 0, −1 or −2. In each charge that it held, it also relaxed any new form among the lowest two that another learned potential found from those forms and 32 or more distortions. That search had two rounds, whose starts and forms are counted together, repeats included. The second had more and other distortions, and handed up to twice as many forms to r²SCAN. HSE06 relaxed the lowest of them and further starts, with the charge +2, +1, 0 or −1. Each charge's lowest state was then solved again, in every functional, with a free spin and a search for lower electronic states. A charge counts only if it stays at the defect. Its periodic images are removed by this study's own solution of Komsa and Pasquarello's model, with a Gaussian charge and a fitted dipole between layers of calculated permittivity, lined up at the far atoms. As a check, HSE06 relaxed each state again in a cell of twice the area, without that search. A layer's band edges are calculated apart, in the same functional on a k-mesh, and lined up by the potential at its inner atoms. They are the bulk material's, and lack a thin layer's confinement, though a monolayer's are those of the lone sheet. A crystal's have r²SCAN's shift from spin–orbit coupling, which nothing else has, and a glass's lie in the tails of its bands. No energy has vibrations or temperature.", "known_errors": "Against 10 measured levels of dangling bonds at Si and SiC under SiO₂, HSE06 was 0.58 eV off on average (28% of the gap). That failed our check, as it did no better between like cases than predicting no change. On Si its +1/0 levels were on average 0.31 eV too low (28%), and its 0/−1 levels 0.13 eV too high (12%). On SiC those of a C adatom over a second-layer C, which may not be the measured centre, were 2.01 eV too high (62%). On the hollow site, which was tried afterwards, its +1/0 level was 0.43 eV too low (13%), and its 0/−1 level 0.92 eV too high (28%). Against 46 measured levels of main-group defects in bulk crystals, placed in the middle of such stacks' channels, HSE06 gave a value for 43, and was 0.13 eV off on average (7% of the gap). That missed our marks, but beat predicting no change between like cases. Against 24 measured levels of transition metals placed likewise, HSE06 was 0.18 eV off on average (13% of the gap). That passed our check. Against 9 measured levels in insulators, which are less surely assigned, HSE06 gave a value for 7, and was 0.54 eV off on average (8% of the insulator's calculated gap), mostly too low. That missed our marks, but beat predicting no change between like cases. Against 36 measured valence offsets at insulators, HSE06 was 0.73 eV off on average (36% of their size), mostly too low. That missed our marks, but beat predicting no change between like cases. HSE06's isotropic hyperfine couplings were a median of 22% from 9 measured ones. That missed our marks, but beat predicting no change between like cases. A 4×4 k-mesh moved r²SCAN's formation energies of seven defects by up to 0.03 eV (about 1%) in a stack on Si that is 12 Å wide, and a Si vacancy's by 0.18 eV (about 5%) in one of 11 Å. The search for forms had one round unless the method says two, and it can miss a lower one, above all in a glass. After one round, a harder search put some charge over 0.1 eV lower in r²SCAN in 18 of 70 random defects, by 0.55 eV on average (19% of those formation energies) and up to 1.3. After two, a third round did so in 8 of 50 others, by 0.47 eV on average (23% of those formation energies) and up to 1.0. A state with fewer than two unpaired electrons had our DFT code's light search for lower electronic states, and its standard one lowered none of 180 such states. In 139 defects, VASP's r²SCAN levels on the same structures differed by 0.02 eV on average (0.8% of the first layer's HSE06 gap).", "notes": ["At a level outside the gap of 4H-SiC, one of the two charges would in time give its carrier to those bands. It stays at the defect here, since this thin cell's gap is wider or its own atoms hold it."], "conventions": "Edges, levels and orbitals count from each functional's own valence edge of 4H-SiC, where that layer comes nearest to the defect. A formation energy has the Fermi level there, and exchanges atoms with graphite and Si. A solid element has its r²SCAN structure, a dense k-mesh, and no spin unless it's Cr, Mn, Fe, Co or Ni. Atoms keep their numbers in the clean stack. The near atoms' places count from the defect's centre, with z across the layers. Each is at its periodic image nearest that, so a bond may cross the cell's edge. An IAO charge is an atom's charge in our DFT code's intrinsic atomic orbitals. A distortion includes any shift of whole layers against each other, which so small a cell can exaggerate.", "the_site_in_the_clean_stack_in_HSE06": {"atoms": [{"atom": "Si139", "bonds_angstrom": ["C 1.868", "C 1.882", "C 1.884", "C 1.895"], "bond_angles_degrees": [107.1, 108.6, 108.6, 108.8, 111.2, 112.5], "iao_charge": 1.05}]}, "band_edges_eV": {"HSE06": {"4H-SiC": {"valence": 0.0, "conduction": 3.13}, "amorphous SiO₂": {"valence": -2.4, "conduction": 5.07}}, "HISS": {"4H-SiC": {"valence": 0.0, "conduction": 3.67}, "amorphous SiO₂": {"valence": -2.72, "conduction": 5.82}}, "TASK": {"4H-SiC": {"valence": 0.0, "conduction": 2.96}, "amorphous SiO₂": {"valence": -2.22, "conduction": 6.28}}, "r²SCAN": {"4H-SiC": {"valence": 0.0, "conduction": 2.6}, "amorphous SiO₂": {"valence": -1.99, "conduction": 4.37}}, "G₀W₀ from HSE06, in the bulk crystal, on HSE06's scale, with no like correction to the defect's levels": {"known_error": "G₀W₀'s edges aren't shown to be better than the hybrids'. It has no vertex terms or vibrations, its gap of Si is 1.41 eV, or 26% over the 1.12 measured at room temperature, and a start from r²SCAN made seven crystals' gaps 6 to 15% narrower.", "4H-SiC": {"valence": -0.68, "conduction": 3.01}}}, "lowest held charges as the Fermi level rises through the gap of 4H-SiC": {"HSE06": ["0"], "HISS": ["+1", "0"], "TASK": ["0"], "r²SCAN": ["0"]}, "charge_transition_levels": [{"charges": "+1/0", "eV": {"HSE06": -0.34, "HISS": 0.0, "TASK": -0.59, "r²SCAN": -0.51}, "against 4H-SiC": {"under the valence edge": ["HSE06", "TASK", "r²SCAN"], "in the gap": ["HISS"]}, "in_HSE06": {"both_charges_can_be_the_lowest": true, "mass_weighted_distortion_angstrom_root_u": 3.0, "note": "The two charges differ in their bonds, so the distortion and any relaxation energy include that rebonding, which may have a barrier.", "from the edges of 4H-SiC, eV": {"over_valence": -0.34, "under_conduction": 3.47}, "from the edges of amorphous SiO₂, eV": {"over_valence": 2.06, "under_conduction": 5.41}, "at the fixed atoms of charge +1": {"vertical_level_eV": 1.35, "relaxation_energy_eV": 1.69}, "eV in a cell of twice the area": -0.36}}], "U = E(q+1) + E(q−1) − 2E(q), in eV, by q": {"0": {"r²SCAN": 3.8}}, "charge_states": [{"charge": "+1", "formation_energy_eV": {"HSE06": 3.9, "HISS": 3.88, "r²SCAN": 4.14}, "in_HSE06": {"net_spin_moment_mu_B": 1, "atoms": [{"atom": "C248", "bonds_angstrom": {"C158": 1.496, "C126": 1.502, "C140": 1.536}, "bond_angles_degrees": [117.6, 118.1, 121.5], "iao_charge": 0.19}, {"atom": "C130", "bonds_angstrom": {"Si113": 1.851, "Si129": 1.869, "Si145": 1.882}, "bond_angles_degrees": [114.1, 116.3, 118.0], "iao_charge": -0.85, "iao_charge_in_the_clean_stack": -1.07}], "new_bonds_angstrom": {"C126–C248": 1.5, "C140–C248": 1.54, "C158–C248": 1.5}, "largest_move_of_a_host_atom_angstrom": {"within 5 Å": 0.3, "beyond": 0.18}, "hirshfeld_spins": {"C130": 0.54}, "hyperfine_couplings_MHz": [{"atom": "C130", "isotope": "C-13", "isotropic": 80.1, "principal_values": [19.4, 19.7, 201.2]}, {"atom": "C118", "isotope": "C-13", "isotropic": 22.8, "principal_values": [17.2, 17.5, 33.7]}, {"atom": "Si113", "isotope": "Si-29", "isotropic": 31.8, "principal_values": [30.9, 31.2, 33.2]}, {"atom": "Si129", "isotope": "Si-29", "isotropic": 29.5, "principal_values": [28.7, 29.1, 30.8]}], "localised_orbitals": [{"eV": 1.18, "spin": "down", "filling": 0.0, "share_on_the_near_atoms": 0.74, "largest_shares": {"C130": 0.28, "C248": 0.15, "C158": 0.05, "C126": 0.05}}, {"eV": 1.96, "spin": "up", "filling": 0.0, "share_on_the_near_atoms": 0.78, "largest_shares": {"C248": 0.35, "C126": 0.06}}, {"eV": 2.36, "spin": "down", "filling": 0.0, "share_on_the_near_atoms": 0.67, "largest_shares": {"C130": 0.25, "C248": 0.2}}], "included_correction_for_periodic_images_eV": 0.09, "near_atoms_angstrom": {"C248": [-0.45, 0.14, -0.04], "C158": [-0.8, -0.52, 1.25], "C140": [-0.1, 1.64, -0.01], "C126": [-0.84, -0.54, -1.32], "C130": [2.06, -0.69, 0.12], "Si185": [0.12, 0.13, 2.82], "Si157": [-0.94, -2.46, 1.37], "Si107": [-0.01, 0.02, -2.99], "Si133": [1.77, 2.42, 0.05], "Si159": [-0.95, 2.44, 1.53], "Si125": [-0.93, -2.51, -1.46], "Si113": [2.67, -0.03, -1.5], "Si127": [-0.92, 2.49, -1.54], "Si151": [-2.68, 0.09, 1.5], "Si129": [1.75, -2.54, 0.12], "Si119": [-2.73, 0.01, -1.48], "Si145": [2.79, 0.08, 1.67]}}, "change of HSE06's formation energy in a cell of twice the area, eV": 0.0, "higher_forms_without_the_electronic_search": {"r²SCAN": [{"eV_higher": 0.18, "net_spin_moment_mu_B": 1, "new_bonds_angstrom": {"C130–C248": 1.53, "C140–C248": 1.54, "C158–C248": 1.52}}, {"eV_higher": 0.34, "net_spin_moment_mu_B": 1, "new_bonds_angstrom": {"C126–C248": 1.55, "C130–C248": 1.57, "C158–C248": 1.52}}]}}, {"charge": "0", "formation_energy_eV": {"HSE06": 3.56, "HISS": 3.88, "r²SCAN": 3.63}, "in_HSE06": {"net_spin_moment_mu_B": 0, "atoms": [{"atom": "C248", "bonds_angstrom": {"C158": 1.617, "C126": 1.662, "C140": 1.665, "C130": 1.687}, "bond_angles_degrees": [107.6, 108.3, 108.5, 109.4, 111.0, 112.0], "iao_charge": 0.09}], "new_bonds_angstrom": {"C126–C248": 1.66, "C130–C248": 1.69, "C140–C248": 1.66, "C158–C248": 1.62}, "largest_move_of_a_host_atom_angstrom": {"within 5 Å": 0.26, "beyond": 0.13}, "included_correction_for_periodic_images_eV": 0.0, "near_atoms_angstrom": {"C248": [0.0, 0.0, 0.0], "C158": [-0.78, -0.55, 1.31], "C126": [-0.8, -0.58, -1.34], "C140": [0.01, 1.66, 0.02], "C130": [1.59, -0.55, 0.07], "Si185": [0.1, 0.1, 2.86], "Si157": [-0.94, -2.45, 1.4], "Si107": [-0.01, -0.01, -2.98], "Si113": [2.6, -0.01, -1.47], "Si159": [-0.91, 2.41, 1.51], "Si129": [1.69, -2.48, 0.1], "Si127": [-0.88, 2.45, -1.5], "Si151": [-2.62, 0.08, 1.47], "Si119": [-2.65, -0.01, -1.46], "Si133": [1.77, 2.46, 0.04], "Si125": [-0.92, -2.51, -1.47], "Si145": [2.67, 0.11, 1.61]}}, "change of HSE06's formation energy in a cell of twice the area, eV": -0.02, "higher_forms_without_the_electronic_search": {"r²SCAN": [{"eV_higher": 2.0, "net_spin_moment_mu_B": 0, "new_bonds_angstrom": {"C126–C158": 1.7, "C130–C248": 1.65, "C140–C248": 1.65, "C158–C248": 1.52, "Si185–C248": 1.99}, "broken_bonds_angstrom": {"C158–Si185": 2.85}}]}}], "to_add_to_HSE06's_formation_energies_eV": {"with Si from 4H-SiC that is in equilibrium with the element C": -0.55, "with C from 4H-SiC that is in equilibrium with the element Si": 0.55}, "HSE06's levels beyond that range, without the electronic search, eV": {"+2/+1": -0.57, "0/−1": 3.83}, "charges_tried_and_not_held": {"r²SCAN": {"+2": "a hole lay in the stack's own filled states, wholly or in part"}}, "agreement_of_the_functionals": {"formation_energies_of_one_sign": "2 of 2"}, "run_times": ["r²SCAN relaxation in our DFT code, 24 runs (247 atoms): 31 to 638 s each on 16 vCPUs (AMD EPYC, Intel Xeon).", "search of the defect's forms with the learned potential PET-MAD, 2 runs (247 atoms): 394 to 551 s each on 16 vCPUs (AMD EPYC).", "r²SCAN single point with a search for lower states in our DFT code, 5 runs (247 atoms): 78 to 433 s each on 16 vCPUs (AMD EPYC, Intel Xeon).", "r²SCAN rough single points on the proposed forms in our DFT code, 4 runs (247 atoms): 54 to 126 s each on 16 vCPUs (AMD EPYC, Intel Xeon).", "relaxations with a learned potential, and not DFT, 8 runs (247 atoms): 6 to 17 s each on one shared H100.", "r²SCAN relaxation in our DFT code (247 atoms): 13 s on one H100.", "r²SCAN single point with a search for lower states in our DFT code (247 atoms): 19 s on one H100.", "HSE06 relaxation in our DFT code (247 atoms): 183 s on 16 vCPUs (AMD EPYC).", "HSE06 single point with a search for lower states in our DFT code (247 atoms): 29 s on one H200.", "HSE06 relaxation in our DFT code, 7 runs (247 to 494 atoms): 15 to 43 s each on one H100.", "HSE06 single point with a search for lower states in our DFT code, 3 runs (247 atoms): 30 to 38 s each on one H100.", "HISS single point with a search for lower states in our DFT code, 2 runs (247 atoms): 57 to 73 s each on one H100.", "HISS single point with a search for lower states in our DFT code (247 atoms): 47 s on one H200.", "TASK single point with a search for lower states in our DFT code, 2 runs (247 atoms): 13 to 14 s each on one H100.", "TASK single point with a search for lower states in our DFT code (247 atoms): 69 s on 16 vCPUs (AMD EPYC).", "HSE06 relaxation in our DFT code (494 atoms): 749 s on 32 vCPUs (AMD EPYC)."]}